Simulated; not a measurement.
{"reaction": "[GaCl2(NH2)]2 → 2 GaCl2(NH2)", "what": "Splitting the dimer of amidodichlorogallium, in the gas", "ligands": {"NH2": "amido"}, "about": "Each species is calculated as one uncharged molecule in vacuum, in its lowest form found, whatever its form in a real solid, liquid or vapour. Molecules are chosen to fill series, and some have never been made.", "series": ["Splitting the dimer of MCl2(NH2), in the gas", "Splitting the dimer of Ga(NH2)Z2, in the gas", "Splitting the dimer of GaCl2Z, in the gas"], "method": {"program": "The DFT code, in Gaussian basis sets, with all electrons and scalar relativity (X2C).", "structures": "Shapes, conformers and spins were searched with the learned potential OrbMol-v2. The lowest few of each spin were then relaxed in PBE0-D3(BJ), which also gave the harmonic vibrations. That used x2c-TZVPPall on C and H, and the energies' basis on other atoms.", "energies": "Single points on those structures, each with a search for lower electronic states, in x2c-TZVPPall (quadruple zeta from K on) with added diffuse functions, and with no counterpoise correction. Open shells are unrestricted, and so is a singlet where that lowers it. Each species has the spin that is lowest in ωB97M-V, which is the main method. ωB97M(2) is a double hybrid.", "CCSD(T)": "On restricted Hartree–Fock orbitals, in x2c-TZVPPall, plus MP2's change on going to x2c-QZVPPall with added diffuse functions. Hf to Hg instead have cc-pwCVTZ-PP and cc-pwCVQZ-PP, with core potentials. The valence is correlated, with any shells just under it, and the rest is frozen. It isn't extrapolated to a complete basis.", "thermal_terms": "An ideal gas at 1 bar, of rigid rotors with PBE0-D3(BJ)'s unscaled harmonic vibrations. The entropy of modes under about 100 cm⁻¹ is damped by Grimme's formula. Only one conformer counts, so entropies and free energies of floppy molecules are rough. All the methods share these terms, and the spin–orbit shift.", "charges_and_bond_orders": "Intrinsic charges and spin populations come from the DFT code's own form of intrinsic atomic orbitals, and bond orders are Wiberg–Mayer indices in similar orbitals.", "spin_orbit_coupling": "Only degenerate radicals' first-order lowering is counted, from their PBE0 orbitals, or for a free atom from the DFT code's built-in PBE atom."}, "check_against_measurements": "This reaction counts as unchecked, as the check had too few cases like it. On 20 measured enthalpies of splitting dimers (halides of Li, Na, K, Al, Ga, In, Sn and Fe, and Al2Me6), ωB97M-V is off by a mean of 5 kJ/mol (3.1%), and passes the marks that were set beforehand.", "check_of_the_search": "Of 139 random reactions that were searched again, with 2.5 times the effort and other random starts, 0 of 263 species and 2 of 32 saddles came out over 4 kJ/mol lower. The largest fall in a barrier was 41 kJ/mol (13%). The reaction enthalpies moved by a mean of 0.1 kJ/mol (0.04%). That leaves out 1 whose repeat hadn't ended.", "products_less_reactants": {"enthalpy_at_298_K_kJ_per_mol": {"ωB97M-V": 225.3, "PBE0-D3(BJ)": 229.5, "r²SCAN-D4": 230.2, "ωB97M(2)": 230.7, "CCSD(T)": 233.2}, "agreement": "The 5 values agree on its sign. They span 8 kJ/mol, or 3% of ωB97M-V's.", "its_parts_kJ_per_mol": {"ωB97M-V electronic energy": 236.5, "spin–orbit shift": 0.0, "PBE0-D3(BJ) zero-point energy": -14.9, "heating to 298 K": 3.7}, "PBE0-D3(BJ)_entropy_at_298_K_J_per_mol_K": 218, "ωB97M-V_Gibbs_energy_at_1_bar_kJ_per_mol": {"298 K": 160, "500 K": 113, "700 K": 66}, "D3(BJ)_dispersion's_part_of_PBE0's_value_kJ_per_mol": 19.9}, "ceilings_on_the_rate": {"method": "A rough ceiling, as no path was searched: the equilibrium constant, times the rate at which the two products would rejoin if every collision of hard spheres 5 Å across did so, and at most kT/h. A barrier to rejoining, a change of spin or the need to line up makes the real rate lower, perhaps by powers of ten. It's the forward rate alone, in the high-pressure limit, so a small molecule at a reactor's pressure can be far slower, and a surface far faster. The rates aren't checked against measurements, and an error of 10 kJ/mol changes one 8-fold at 300 °C. The methods share their entropies, whose error can be tenfold too, and isn't in the spread.", "200 °C": {"log10_of_the_rate_per_s": {"ωB97M-V": -3.9, "PBE0-D3(BJ)": -4.3, "r²SCAN-D4": -4.4, "ωB97M(2)": -4.5, "CCSD(T)": -4.8}, "spread_across_methods_in_powers_of_ten": 0.9, "in_ωB97M-V": {"set_by": "the products' parting", "ΔH_kJ_per_mol": 225, "log10_of_the_prefactor_of_exp(−ΔH/RT)_per_s": 21.0}}, "300 °C": {"log10_of_the_rate_per_s": {"ωB97M-V": 0.5, "PBE0-D3(BJ)": 0.1, "r²SCAN-D4": 0.1, "ωB97M(2)": 0.0, "CCSD(T)": -0.2}, "spread_across_methods_in_powers_of_ten": 0.7, "in_ωB97M-V": {"set_by": "the products' parting", "ΔH_kJ_per_mol": 224, "log10_of_the_prefactor_of_exp(−ΔH/RT)_per_s": 21.0}}, "400 °C": {"log10_of_the_rate_per_s": {"ωB97M-V": 3.6, "PBE0-D3(BJ)": 3.3, "r²SCAN-D4": 3.2, "ωB97M(2)": 3.2, "CCSD(T)": 3.0}, "spread_across_methods_in_powers_of_ten": 0.6, "in_ωB97M-V": {"set_by": "the products' parting", "ΔH_kJ_per_mol": 223, "log10_of_the_prefactor_of_exp(−ΔH/RT)_per_s": 20.9}}}, "species": [{"species": "[GaCl2(NH2)]2", "name": "amidodichlorogallium dimer", "formula": "H4Cl4Ga2N2", "spin": "singlet", "starts_relaxed": {"by the learned potential": 64, "by DFT, until clearly higher": 1}, "in_PBE0-D3(BJ)": {"bonds_to_the_centre": [{"ligand": "Cl", "count": 4, "distances_Å": {"Ga–Cl": 2.136}, "bond_order": 0.93, "relaxed_force_constant_N_per_m": 236, "ligand's_intrinsic_charge_e": -0.34}, {"ligand": "NH2", "count": 2, "binds": "bridging", "distances_Å": {"Ga–N": [1.98, 1.98]}, "sum_of_those_bonds'_orders": 1.11, "ligand's_intrinsic_charge_e": -0.2}], "angles_degrees": {"Cl–Ga–Cl": [121], "Cl–Ga–N": [111], "N–Ga–N": [87]}, "distance_between_the_centres_Å": 2.863, "bond_order_between_the_centres": 0.05, "centre's_charge_e": {"intrinsic": 0.88, "Bader": 1.69}, "dipole_moment_D": 0.0, "highest_filled_level_eV": -9.0, "orbital_gap_eV": 7.66, "zero_point_energy_kJ_per_mol": 161.8, "entropy_at_298_K_J_per_mol_K": 461, "strongest_harmonic_infrared_bands_[cm⁻¹,km/mol]": [[438, 128], [476, 97], [674, 122], [898, 291], [1564, 106]], "atoms_Å": "Ga 0.000 0.000 0.000; Cl 0.338 0.150 -2.103; Cl 0.585 1.569 1.326; N -1.854 -0.584 0.375; H -2.335 -0.015 1.063; H -2.443 -0.640 -0.448; Ga -1.258 -2.344 1.060; Cl -1.596 -2.494 3.163; Cl -1.842 -3.913 -0.266; N 0.596 -1.759 0.685; H 1.077 -2.328 -0.002; H 1.185 -1.703 1.508"}}, {"species": "GaCl2(NH2)", "name": "amidodichlorogallium", "formula": "H2Cl2GaN", "spin": "singlet", "starts_relaxed": {"by the learned potential": 24, "by DFT, until clearly higher": 3}, "in_PBE0-D3(BJ)": {"bonds_to_the_centre": [{"ligand": "Cl", "count": 2, "distances_Å": {"Ga–Cl": 2.115}, "bond_order": 0.97, "relaxed_force_constant_N_per_m": 256, "ligand's_intrinsic_charge_e": -0.31}, {"ligand": "NH2", "count": 1, "distances_Å": {"Ga–N": 1.783}, "bond_order": 1.02, "relaxed_force_constant_N_per_m": 329, "ligand's_intrinsic_charge_e": -0.29}], "angles_degrees": {"Cl–Ga–Cl": [119], "Cl–Ga–N": [121]}, "centre's_charge_e": {"intrinsic": 0.92, "Bader": 1.65}, "dipole_moment_D": 2.56, "highest_filled_level_eV": -8.18, "orbital_gap_eV": 6.85, "zero_point_energy_kJ_per_mol": 73.5, "entropy_at_298_K_J_per_mol_K": 339, "strongest_harmonic_infrared_bands_[cm⁻¹,km/mol]": [[139, 64], [209, 88], [450, 88], [746, 70], [779, 55]], "atoms_Å": "Ga 0.000 0.000 0.000; Cl 0.294 -1.848 -0.985; Cl 1.507 1.477 -0.138; N -1.521 0.334 0.868; H -1.628 1.140 1.458; H -2.186 -0.393 1.068"}}], "notes_on_the_results": {"remarks": ["The dimer is bridged by 2 NH2."]}, "run_times": ["search over shapes, conformers and spins, with the learned potential OrbMol-v2, 2 runs (6 to 12 atoms): 28 to 88 s each on 4 vCPUs (AMD EPYC).", "PBE0-D3(BJ) relaxations and vibrations, in the DFT code (12 atoms): 406 s on 8 vCPUs (AMD EPYC).", "single points in four functionals, with PBE0's charges and bond orders, in the DFT code (12 atoms): 139 s on 8 vCPUs (AMD EPYC).", "PBE0-D3(BJ) relaxations and vibrations, in the DFT code (6 atoms): 181 s on 4 vCPUs (AMD EPYC).", "single points in four functionals, with PBE0's charges and bond orders, in the DFT code (6 atoms): 52 s on 4 vCPUs (AMD EPYC).", "CCSD(T) in a triple-zeta basis, and MP2 in a quadruple-zeta one, in the DFT code (12 atoms): 356 s on 16 vCPUs (AMD EPYC).", "CCSD(T) in a triple-zeta basis, and MP2 in a quadruple-zeta one, in the DFT code (6 atoms): 21 s on 8 vCPUs (Intel Xeon)."]}